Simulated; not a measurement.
{"formula": "CaPbSn2S4", "space_group": "P2/m", "property": "electric field gradients and quadrupole couplings", "method": {"name": "r²SCAN+rVV10", "program": "dft", "known_error": "In our tests on 74 crystals, 83 quadrupole couplings of various elements lay typically 10% from the measured ones, and within 25% four times in five, though small ones can be far off."}, "notes": ["The gradients are for atoms at rest. Vzz is the tensor's principal value of largest size. A coupling is the size of eQVzz/h, for the isotope's tabulated quadrupole moment Q (Stone, IAEA, INDC(NDS)-0833, 2021). A site's number counts its element's sites in the structure's order.", "Spin–orbit coupling is left out, which can move the gradients at and beside Pb and Sn. In our tests it moved some heavy elements' by next to nothing, and Bi's in Bi₂Se₃ by over half.", "We haven't compared a gradient at Pb with measurement, so the known error doesn't cover it.", "The remaining notes are on the crystal's structure and ground state.", "The ground state's two gaps alone don't show whether spin–orbit coupling has inverted the bands.", "Without spin–orbit coupling, the gap in r²SCAN+rVV10 of a compound of Pb, Bi or Po can be far wider than the real one, as it is in PbTe and Bi₂Te₃.", "With spin–orbit coupling a gap in r²SCAN+rVV10 is usually too narrow, unless the bands are inverted, so it needn't be nearer the real one than the gap without."], "caution": "Some of these results are doubtful; see the notes after them.", "structure": {"cell": {"a": 7.128, "b": 4.102, "c": 7.134, "beta": 109.32}, "sites": [["Ca", "1a", 0, 0, 0], ["Pb", "1f", 0, 0.5, 0.5], ["Sn", "1e", 0.5, 0.5, 0], ["Sn", "1g", 0.5, 0, 0.5], ["S", "2m", 0.2524, 0, 0.76], ["S", "2n", 0.2462, 0.5, 0.2397]], "relaxed_in": "r²SCAN+rVV10", "starting_structure": "a calculated one from the Alexandria database"}, "values": {"sites": {"Ca": {"Vzz_1e21_V_per_m2": 0.28, "asymmetry": 0.23, "isotope": "43Ca", "quadrupole_coupling_size_MHz": 0.275, "highest_NQR_line_MHz": 0.059}, "Pb": {"Vzz_1e21_V_per_m2": -0.76, "asymmetry": 0.85}, "Sn1": {"Vzz_1e21_V_per_m2": 0.44, "asymmetry": 0.44}, "Sn2": {"Vzz_1e21_V_per_m2": 0.25, "asymmetry": 0.3}, "S1": {"Vzz_1e21_V_per_m2": -2.8, "asymmetry": 0.0, "Vzz_axis": "along its bonds to Ca and Sn", "isotope": "33S", "quadrupole_coupling_size_MHz": 4.7, "highest_NQR_line_MHz": 2.35}, "S2": {"Vzz_1e21_V_per_m2": 2.74, "asymmetry": 0.33, "Vzz_axis": "along its bonds to Pb and Sn", "isotope": "33S", "quadrupole_coupling_size_MHz": 4.6, "highest_NQR_line_MHz": 2.34}}}, "ground_state": {"method": "r²SCAN+rVV10", "program": "dft", "energy_above_hull_meV_per_atom": 76, "magnetic_order": "none"}, "notes_on_the_results": {"notes": ["By Löwdin's projections, S1's p orbital along the axis of Vzz holds 1.64 electrons, and the two across it 1.53 each on average; S2's p orbital along the axis of Vzz holds 1.52 electrons, and the two across it 1.62 each on average. These counts move charge from anions to cations, so they compare only between sites with like neighbours, and to about 0.03 electron. In our tests an imbalance of under 0.2 electron followed the gradient poorly.", "Where the asymmetry is near 1, Vzz's sign and axis say little."]}, "run_times": {"this_property": ["r²SCAN+rVV10 single point with electric field gradients (8 atoms, 224 k-points): 20 s on 4 vCPUs (Intel Xeon).", "r²SCAN+rVV10 single point (8 atoms, 224 k-points): 45 s on 4 vCPUs (Intel Xeon).", "Together these used 4.3 vCPU-minutes."]}}